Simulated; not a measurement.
{"formula": "CoGeO3", "space_group": "C2/c", "property": "altermagnetism and spin splitting", "method": {"name": "r²SCAN+U (U = 2.3 eV on Co)", "program": "dft", "known_error": "Its classing of a given order agreed with a second analysis for all 137 antiferromagnets in our tests, so it is as sure as the calculated order and structure."}, "notes": ["The remaining notes are on the crystal's structure and ground state.", "A real form can lie above another if it is made at high pressure or temperature. DFT can also misrank two forms, as r²SCAN puts rutile above anatase, and hcp Co above bcc.", "In our tests on oxides, the gap in r²SCAN with a U missed measured ones by 0.5 eV on average, and was about as often too wide as too narrow.", "r²SCAN+U can choose the wrong magnetic order, or give one to a crystal that really has none."], "caution": "The crystal's structure or ground state is in some doubt; see the notes after the results.", "values": {"is_altermagnet": false, "largest_spin_moment_within_a_sphere_μB": 2.62}, "measured": ["Measured: ordered moment 4.39 μB (single crystal, for Co, 3 K, single-crystal neutron diffraction).", "Measured: ordered moment 2.86 μB (single crystal, for Co, 3 K, single-crystal neutron diffraction)."], "structure": {"cell": {"a": 9.636, "b": 9.051, "c": 5.184, "beta": 101.16}, "sites": [["Co", "4e", 0, 0.0923, 0.25], ["Co", "4e", 0, 0.7309, 0.25], ["Ge", "8f", 0.1983, 0.4063, 0.2873], ["O", "8f", 0.1175, 0.2564, 0.1177], ["O", "8f", 0.1173, 0.0908, 0.6349], ["O", "8f", 0.1389, 0.4326, 0.593]], "relaxed_in": "r²SCAN+U (U = 2.3 eV on Co)", "starting_structure": "a measured one from the Crystallography Open Database"}, "ground_state": {"method": "r²SCAN+U", "program": "dft", "energy_above_hull_meV_per_atom": 12, "magnetic_order": "antiferromagnetic"}, "notes_on_the_results": {"notes": ["In the calculated order, spins are parallel out to 4.92 Å, and opposed in all of the Co1–Co2 pairs at 4.98 Å and in all of the Co2–Co2 pairs at 5.02 Å. An element's sites are numbered as they come in the structure. The real crystal's pattern can be another.", "It isn't an altermagnet, since a translation takes one spin's atoms to the other's, which makes the two spins' bands the same at every k-point. None of the orders that were searched is one.", "The remaining notes are on the crystal's structure and ground state.", "One compound that might be among its lowest competing phases, Co₂₉Ge₁₃O₅₆ (from the Materials Project, space group R3, with 98 atoms in its primitive cell), went uncalculated, so the energy above the hull may be too low.", "Another structure of this formula, one built by analogy with a form of MnGeO₃, in space group R-3, lies 8 meV per atom below the crystal."]}}